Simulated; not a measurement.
{"formula": "NiPd4Pt", "space_group": "C2/m", "property": "relaxed structure and formation energy", "method": {"name": "r²SCAN", "program": "dft", "known_error": "On magnetic metals in our tests, it missed measured formation enthalpies by 0.08 eV per atom and volumes by 2% on average. Its competing phases and elements may have used any of our builds. Put on one zero, their energies agreed within 0.13 meV per atom in nine of ten, but about one magnetic run in fifty ended in another state."}, "notes": ["A learned potential took the relaxation's first steps, and DFT finished it. No distortion of lower symmetry was looked for, except any that an order of spins or orbitals brings, so the crystal may be unstable against one.", "The values with spin–orbit coupling rest on a further run, with no atom moved and the spins started along c. All the others leave it out.", "The hull is built from a list of measured and predicted phases of these elements, in the same method. Most of those were relaxed by a learned potential and then loosely by DFT, which in a few left the potential's cell as it was.", "In our tests the cohesive energies of 22 transition metals missed by 0.4 eV per atom on average, and a compound carries its elements' errors in proportion.", "The states at the Fermi level are averaged over about 0.1 eV.", "A label such as Pd1 counts that element's sites, in the structure's order.", "The formation energy is relative to ferromagnetic fcc Ni, fcc Pd (ferromagnetic in r²SCAN, unlike the real metal; the moments lower that metal by about 10 meV per Pd atom) and fcc Pt.", "Our list of phases has no other structure of this formula, so none was compared.", "r²SCAN can give a metal moments that are too large, or that the real one lacks, and can choose the wrong order."], "structure": {"cell": {"a": 14.082, "b": 2.753, "c": 4.733, "beta": 108.73}, "sites": [["Ni", "2a", 0, 0, 0], ["Pd", "4i", 0.1661, 0, 0.5014], ["Pd", "4i", 0.3392, 0, -0.002], ["Pt", "2d", 0, 0.5, 0.5]], "relaxed_in": "r²SCAN", "before_relaxation": {"source": "a calculated one from the Alexandria database", "space_group": "C2/m", "cell": {"a": 14.301, "b": 2.767, "c": 4.773, "beta": 109.35}, "sites": [["Ni", "2a", 0, 0, 0], ["Pd", "4i", 0.1656, 0, 0.4978], ["Pd", "4i", 0.3376, 0, 0.0006], ["Pt", "2d", 0, 0.5, 0.5]]}}, "values": {"formation_energy_eV_per_atom": -0.03, "energy_above_hull_meV_per_atom": 19, "cohesive_energy_eV_per_atom": 4.49, "band_gap_eV": 0.0, "states_at_fermi_level_per_eV_per_atom": 1.01, "unenhanced_sommerfeld_coefficient_mJ_per_K2_per_mol_of_atoms": 2.37, "density_g_per_cm3": 12.98, "volume_Å3_per_atom": 14.48, "magnetic_order": "ferromagnetic", "kind_of_order_is_decided_in_this_method": true, "net_moment_μB_per_formula_unit": 2.83, "formation_energy_with_spin_orbit_eV_per_atom": -0.028, "band_gap_with_spin_orbit_eV": 0.0, "states_at_fermi_level_with_spin_orbit_per_eV_per_atom": 1.06, "dimensions_of_bonding": 3, "is_polar": false, "nearest_neighbours_Å": {"Ni–Pd": 2.65, "Pd–Pt": 2.71}, "neighbours": {"Ni": "6 Pd (4 at 2.65 and 2 at 2.75 Å), 4 Pt at 2.74 Å and 2 Ni at 2.75 Å [cuboctahedron]", "Pd1": "2 Pt at 2.71 Å, 9 Pd at 2.72 to 2.79 Å and 1 Ni at 2.75 Å [cuboctahedron]", "Pd2": "2 Ni at 2.65 Å, 1 Pt at 2.71 Å and 9 Pd at 2.72 to 2.87 Å [cuboctahedron]", "Pt": "6 Pd at 2.71 Å, 4 Ni at 2.74 Å and 2 Pt at 2.75 Å [cuboctahedron]"}, "lowest_mixture_of_other_formulas": [{"formula": "NiPd2Pt", "space_group": "P4mm", "share_of_atoms": 0.667, "formation_energy_eV_per_atom": -0.073, "structure_is_by_analogy": true}, {"formula": "Pd", "share_of_atoms": 0.333}], "energy_above_that_mixture_meV_per_atom": 19}, "run_times": {"relaxation_and_ground_state": ["The learned potential PET-OMat, first guess at the structure, which DFT may not use (6 atoms): 9 s on 4 vCPUs (Intel Xeon).", "r²SCAN single point, 5 runs (6 atoms): from 9 s (480 k-points, light settings) to 20 s (480 k-points, spin-polarised, light settings) on 4 vCPUs (AMD EPYC), summing to 76 s.", "r²SCAN single point, 11 runs (spin-polarised): from 13 s (12 atoms, 240 k-points, light settings) to 2.4 min (24 atoms, 324 k-points) on 16 vCPUs (AMD EPYC), summing to 8.0 min.", "r²SCAN relaxation, 3 runs (spin-polarised): from 22 s (6 atoms, 480 k-points, 5 steps) to 56 s (24 atoms, 108 k-points, 4 steps) on 16 vCPUs (AMD EPYC), summing to 1.7 min.", "r²SCAN single point with band energies (6 atoms, 1,296 k-points, bands at 614 k-points, spin-polarised): 39 s on 16 vCPUs (AMD EPYC).", "r²SCAN single point with density of states (6 atoms, 225 k-points, 1,800-point k-mesh for the density of states, spin-polarised): 17 s on 16 vCPUs (AMD EPYC).", "r²SCAN+SOC single point with density of states (6 atoms, 225 k-points, 1,800-point k-mesh for the density of states): 51 s on 16 vCPUs (AMD EPYC).", "Together these used 3.2 vCPU-hours."]}}